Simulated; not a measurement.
{"step": "AlH3(N(CH3)3)* → AlH3* + N(CH3)3*", "covered_by": "CH2CHCH2*, 3 in the cell, or 2.9 a nm²", "face": "IrAl(110)", "about": "Part of a network of reactions for the thermal atomic layer deposition of IrAl on itself. The slab was cut from the crystal at rev-vdW-DF2's lattice (a = 3.006 Å), and is 6.5 Å thick, with its lowest 50% of atoms held and Al and Ir outermost. In rev-vdW-DF2 it had the lowest surface energy, by only 1 to 3%, of 8 endings of 5 low-index faces that aren't polar, each in its smallest cell, at chemical potentials midway between those of the film's equilibria with its two neighbouring solids. In rev-vdW-DF2's tests of this slab with Cl, CO and an adatom, a finer k-mesh than the energies' moved an energy of adsorption by up to 0.04 eV (2.2%), a wider cell (where the site was the same) by 0.02 eV (1.0%), and more held layers by 0.08 eV (4.1%), where the percentages are of those energies' mean size.", "method": "Plane-wave PAW DFT in our DFT code. rev-vdW-DF2 made the structures and vibrations, from starts that learned potentials proposed, and r²SCAN+rVV10, optB88-vdW and RPBE are single points on those structures. optB88-vdW is close kin to rev-vdW-DF2, so their agreement shows little. RPBE has no dispersion, so it binds large fragments too weakly, to the slab and to each other. A star marks what is adsorbed. Energies are electronic, with no zero-point energy unless they say so. PET-MAD ran with D3 dispersion. The slab is Al32Ir32, with its lowest 32 atoms held, in a cell of 1.02 nm² by 27.5 Å, with a dipole correction. Its k-mesh is 2×2 shifted for structures and 3×3 for energies, which are extrapolated from a Gaussian smearing of 0.2 eV. Each energy had a search for lower electronic states. rev-vdW-DF2's also tested for a magnet, and the other methods have spin only where it found one. In a bond or a structure the slab's atoms are marked (s) and the layer's (l), and z is from the slab's highest atom under the layer alone. Atoms count as bonded within 1.22 times the sum of their covalent radii plus 0.1 Å, and hollows of different stacking aren't told apart. Wavenumbers are with the slab held still, so by the reduced mass the stretch of a bond to one of its atoms is too low, by up to about half where that atom is much the lighter. The layer is held still too, so the stretch of a heavy atom's bond to one of its light atoms can be several times too low. The layer's copies are spectators, and whatever the equation names is added to them. Every structure has that same count, which stay whole on the slab but are arranged anew, and its energy is taken against the layer alone, as its own search arranged it, which needn't be the lowest way. What is added can squeeze the spectators into the rest of a small cell, which can cost more than on a wide face at this coverage. Only a metal atom that is added, bare or in a complex, may bond to spectators, and not if one of its ligands is their like. Any other bond to one counts as another species, and so as another step. Whether such a layer would form, or last at a process's temperature, isn't tested here. Each reactant and product is at its lowest found, in a cell of its own with the whole layer. But AlH3(N(CH3)3)* was sought by landing the free molecule, so a lower form may lie behind a barrier. A path may pass through such a form, and the values still count from the given one.", "the_layer_alone_in_rev-vdW-DF2": {"copies_by_their_bonds": {"C to 1 Ir (×3)": 3}}, "search": "The learned potential PET-MAD began 36 scans and 80 guesses with the bonds half made, tried tops in 96 further arrangements of the spectators, and refined the lowest. Another search began from a low pose of AlH3(N(CH3)3)* that DFT had relaxed, and DFT also tried pulling that apart. DFT tried only the lowest few paths, and a lower one may exist. Moves between sites, of the spectators too, are taken to be faster than the step.", "known_errors": ["Against 15 barriers of small molecules on Ru, Rh, Ir and NiAl, derived from measurements (three are those of functionals that match molecular beams, one of them RPBE), the mean absolute error was 0.41 eV (46% of the mean size) in rev-vdW-DF2, 0.50 (55%) in r²SCAN+rVV10, 0.35 (39%) in optB88-vdW and 0.16 (18%) in RPBE. On average rev-vdW-DF2 put the 7 from the gas 0.56 eV (77%) too low, the 5 splittings on the surface 0.29 eV (31%) too low and the 3 recombinations 0.28 eV (22%) too high. In rev-vdW-DF2, 29 differences between them of over 0.2 eV (0.87 on average) were 58% off, and 86% had the right sign. So rev-vdW-DF2 missed our pass mark (0.2 eV and 25%, with differences under 50% off and 85% right in sign). RPBE met it. Trends between faces are barely tested. No measured case had a halogen, a precursor or a large ligand, or was on Mo or a silicide.", "In all 26 whole reactions that were checked against tabulated enthalpies (of metal halides, carbonyls and RuO₄), all four methods put the way from the gaseous precursor to the film too far uphill, by a mean 1.6 to 1.9 eV a molecule (47% to 57% of the mean size). Their spread doesn't show this error, and how it's shared among the steps is unknown.", "That check is of clean faces. Among spectators only two values were checked, water's binding among O on Ru and CO's barrier to burning among O on Rh (with 0.44 of a layer, against the measured 0.5), and the mean absolute error was 0.18 eV (20% of the mean size) in rev-vdW-DF2, 0.33 (37%) in r²SCAN+rVV10, 0.18 (21%) in optB88-vdW and 0.27 (30%) in RPBE. These are too few for a pass.", "A lower arrangement may exist. A fragment that is no step's reactant has seldom had such a start.", "Of 161 random states and tops on covered faces, a search twice as long from another seed found one lower by over 0.1 eV for 29 (18%), by 1.12 eV at most, and only a higher one for 25. It found one for 1 of the 2 that had none.", "In 14 random cases with no spin in the narrower cells, VASP's r²SCAN+rVV10 gave the saddles' heights over their two ends within 0.008 eV of this program's on average (1.0% of their mean size), and 0.04 eV at worst."], "outcome": "On the lowest proposed path DFT couldn't converge this step's saddle, so the barrier is only an estimate, which may be too high or too low. The top is no stationary point: DFT relaxed it with its reacting coordinates held where PET-MAD's path was highest, and with springs on any other bond within the adsorbate that was about to part. ", "top_above_the_reactants_eV": {"clean": {"rev-vdW-DF2": 0.89, "r²SCAN+rVV10": 1.0, "optB88-vdW": 0.88, "RPBE": 0.71}}, "top_above_the_free_molecule_eV": {"clean": {"rev-vdW-DF2": -2.77, "r²SCAN+rVV10": -3.23, "optB88-vdW": -2.61, "RPBE": -2.04}}, "entrance": "PET-MAD pressed the molecule through the layer onto the slab and lifted it off in several ways, and DFT relaxed only the highest point of the lowest one or two, with the height of its centre held and springs that keep its bonds from stretching far, which can raise it. A point whose layer then moved by over 0.8 Å is passed over, so the easiest way in may be lower. It lay 3.1 Å from the slab, and at -0.54 eV against the free molecule in rev-vdW-DF2. So no clear barrier over the gas was seen, but the potential may hide one further in. The layer moved by up to 0.8 Å in that relaxation, so a point further in may lie higher.", "in_rev-vdW-DF2": {"apart": {"AlH3(N(CH3)3)*": "Al to 1 Al and 2 Ir; H to 1 Ir (×2)"}, "at_the_top": {"bonds_to_the_slab_Å": {"Al1–Ir(s)": [2.43, 2.46], "Al1–Al(s)": [2.77], "H15–Ir(s)": [1.68], "H16–Ir(s)": [1.68]}, "own_bonds_Å": {"C2–N6": 1.46, "N6–C7": 1.46, "N6–C11": 1.46, "Al1–H15": 1.89, "Al1–H16": 1.89, "Al1–H17": 1.58}, "bader_charge_e": 0.67, "bader_charges_e": {"Al1": 2.08, "C2": 0.33, "N6": -0.96, "C7": 0.33, "C11": 0.33}, "work_function_eV": {"the_layer_alone": 3.97, "with_it": 3.46}, "wavenumbers_cm-1": "14 40 54 67 111 129 153 216 271 287 317 331 339 388 394 419 425 486 552 820 863 884 1020 1022 1033 1083 1085 1172 1250 1253 1388 1390 1426 1429 1431 1436 1451 1456 1458 1767 1780 1888 2819 2822 2836 2965 2969 2974 3019 3022 3022", "to_the_nearest_spectators_Å": ["H13–H(l) 2.19", "H16–H(l) 2.24", "Al1–H(l) 3.12"], "structure_Å": "Al1 0.00 0.00 1.87; C2 -1.80 -1.05 5.06; H3 -0.77 -1.33 4.79; H4 -2.49 -1.69 4.50; H5 -1.95 -1.23 6.14; N6 -2.03 0.35 4.70; C7 -1.08 1.23 5.38; H8 -1.18 1.17 6.49; H9 -0.05 0.95 5.11; H10 -1.26 2.27 5.08; C11 -3.39 0.74 5.05; H12 -3.59 1.77 4.73; H13 -4.11 0.07 4.55; H14 -3.56 0.67 6.15; H15 -1.65 -0.87 1.56; H16 0.15 1.85 1.52; H17 0.55 -0.26 3.33; Al(s) 1.52 -1.11 -0.16; Ir(s) 0.58 1.42 -0.05; Ir(s) -1.13 -1.04 -0.02; H(l) -4.20 0.70 2.45; H(l) 1.46 3.35 2.55; H(l) 1.24 -2.82 2.39"}}, "doubts": ["Some of these results are doubtful; see the notes after them."], "notes_on_the_results": {"doubts": ["On PET-MAD 23 of 112 starts of AlH3(N(CH3)3)* on the clean face broke up, so it may split as it lands. Its state is only the lowest that stayed whole."]}, "run_times": ["a search for a fragment's layers with the learned potential PET-MAD (144 atoms): 3,051 s on 16 vCPUs (AMD EPYC).", "anneals by molecular dynamics, and relaxations with a learned potential, and not DFT (88 atoms): 95 s on one shared H100.", "relaxations with a learned potential, and not DFT (88 atoms): 2 s on one shared H100.", "rev-vdW-DF2 relaxation of a slab in our DFT code, 5 runs (88 atoms): 91 to 129 s each on 16 vCPUs (AMD EPYC, Intel Xeon).", "rev-vdW-DF2 single point on a slab in our DFT code, with a search for lower electronic states, 4 runs (88 to 105 atoms): 30 to 552 s each on 16 vCPUs (AMD EPYC, Intel Xeon).", "a search for a fragment's poses with the learned potential PET-MAD (81 atoms): 1,036 s on 16 vCPUs (Intel Xeon).", "a search for a step's saddles with the learned potential PET-MAD, 3 runs (81 to 105 atoms): 1,693 to 3,348 s each on 16 vCPUs (AMD EPYC, Intel Xeon).", "a search for a fragment's poses among spectators with the learned potential PET-MAD (105 atoms): 1,759 s on 16 vCPUs (Intel Xeon).", "rev-vdW-DF2 search for a saddle and its ends in our DFT code, with the learned potential PET-MAD choosing the steps, 3 runs (105 atoms): 770 to 6,511 s each on 16 vCPUs (AMD EPYC, Intel Xeon).", "r²SCAN+rVV10 single point on a slab in our DFT code, with a search for lower electronic states, 2 runs (88 to 105 atoms): 206 to 248 s each on 16 vCPUs (Intel Xeon).", "optB88-vdW single point on a slab in our DFT code, with a search for lower electronic states, 2 runs (88 to 105 atoms): 75 to 85 s each on 16 vCPUs (Intel Xeon).", "RPBE single point on a slab in our DFT code, with a search for lower electronic states, 2 runs (88 to 105 atoms): 40 to 53 s each on 16 vCPUs (AMD EPYC, Intel Xeon).", "rev-vdW-DF2 relaxation of a held top in our DFT code, with the learned potential PET-MAD choosing the steps (105 atoms): 331 s on 16 vCPUs (Intel Xeon).", "rev-vdW-DF2 force constants of an adsorbate by finite differences in our DFT code, 3 runs (105 atoms): 396 to 1,333 s each on 16 vCPUs (AMD EPYC, Intel Xeon)."]}